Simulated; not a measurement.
{"formula": "ThRu3B2", "space_group": "P6/mmm", "property": "phonon-limited electrical resistivity", "method": {"name": "An attempt at harmonic phonons and their coupling to the electrons by linear response in r²SCAN, without spin–orbit coupling", "program": "dft", "known_error": "In our tests, several metals that have been made had an imaginary phonon in PBEsol, and of the 48 that didn't, three had one in r²SCAN."}, "values": {"resistivity_300K_microohm_cm": null}, "structure": {"cell": {"a": 5.515, "c": 3.075}, "sites": [["Th", "1a", 0, 0, 0], ["Ru", "3g", 0.5, 0, 0.5], ["B", "2c", "1/3", "2/3", 0]], "relaxed_in": "r²SCAN", "starting_structure": "a measured one from the Crystallography Open Database"}, "ground_state": {"method": "r²SCAN", "program": "dft", "energy_above_hull_meV_per_atom": 18, "magnetic_order": "none"}, "notes_on_the_results": {"notes": ["No value is given. In r²SCAN it has an imaginary harmonic phonon, of 5.1i meV at q = (0.5, 0, 0.5) in the reciprocal axes of the cell that is given. The crystal may distort, or be held by its atoms' own motion, or the functional may be wrong. In that phonon, Th has 93% of the atoms' mean square displacement. That displacement is 93% in the plane of a and b. Of the mean square motion between Th and its nearest neighbours (Ru, B and Th), 25% is along the bonds and the rest across them. Spin–orbit coupling is left out, which may matter with Th."]}, "run_times": {"this_property": ["r²SCAN single point, 2 runs (6 atoms): 5 s (128 k-points) and 11 s (1,296 k-points) on 4 vCPUs.", "r²SCAN relaxation (6 atoms, 588 k-points, 3 steps): 11 s on 4 vCPUs (Intel Xeon Platinum 8375C).", "r²SCAN DFPT electron–phonon coupling with its ground state, Boltzmann resistivity and Eliashberg equations, stopped early after an imaginary phonon (6 atoms, 432 k-points, 16-point q-mesh): 2.1 min on 16 vCPUs (Intel Xeon).", "Together these used 36 vCPU-minutes."]}}